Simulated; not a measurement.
{"formula": "MgAu3In", "space_group": "Cm", "property": "relaxed structure and formation energy", "method": {"name": "r²SCAN", "program": "dft", "known_error": "On alloys and other crystals with few anions or none in our tests, it missed measured formation enthalpies by 0.05 eV per atom and volumes by 1.5% on average. Its competing phases and elements may have used any of our builds. Put on one zero, their energies agreed within 0.13 meV per atom in nine of ten, but about one magnetic run in fifty ended in another state."}, "notes": ["A learned potential took the relaxation's first steps, and DFT finished it. No distortion of lower symmetry was looked for, except any that an order of spins or orbitals brings, so the crystal may be unstable against one.", "The values with spin–orbit coupling rest on a further run, with no atom moved. All the others leave it out.", "The hull is built from a list of measured and predicted phases of these elements, in the same method. Most of those were relaxed by a learned potential and then loosely by DFT, which in a few left the potential's cell as it was.", "In our tests the cohesive energies of 22 transition metals missed by 0.4 eV per atom on average, and a compound carries its elements' errors in proportion.", "The states at the Fermi level are averaged over about 0.1 eV.", "A label such as Au1 counts that element's sites, in the structure's order.", "The formation energy is relative to hcp Mg, fcc Au and tetragonal In.", "Our list of phases has no other structure of this formula, so none was compared."], "values": {"formation_energy_eV_per_atom": -0.346, "energy_above_hull_meV_per_atom": 54, "cohesive_energy_eV_per_atom": 3.22, "band_gap_eV": 0.0, "states_at_fermi_level_per_eV_per_atom": 0.23, "unenhanced_sommerfeld_coefficient_mJ_per_K2_per_mol_of_atoms": 0.54, "density_g_per_cm3": 13.21, "volume_Å3_per_atom": 18.36, "magnetic_order": "none", "formation_energy_with_spin_orbit_eV_per_atom": -0.352, "band_gap_with_spin_orbit_eV": 0.0, "states_at_fermi_level_with_spin_orbit_per_eV_per_atom": 0.23, "dimensions_of_bonding": 3, "is_polar": true, "nearest_neighbours_Å": {"Mg–Au": 2.77, "Au–In": 2.84}, "neighbours": {"Mg": "9 Au at 2.77 to 3.18 Å and 3 In (1 at 3.07 and 2 at 3.14 Å) [cuboctahedron]", "Au1": "3 Mg (2 at 2.84 and 1 at 2.87 Å), 6 Au at 2.85 to 3.47 Å and 3 In (2 at 2.93 and 1 at 2.98 Å)", "Au2": "3 In (1 at 2.84 and 2 at 2.91 Å), 6 Au at 2.87 to 3.14 Å and 3 Mg (2 at 2.88 and 1 at 3.09 Å) [cuboctahedron]", "Au3": "3 Mg (2 at 2.77 and 1 at 3.18 Å), 6 Au at 2.85 to 3.47 Å and 3 In (2 at 2.97 and 1 at 3.03 Å)", "In": "9 Au at 2.84 to 3.03 Å and 3 Mg (1 at 3.07 and 2 at 3.14 Å) [cuboctahedron]"}, "shortest_distances_of_other_pairs_Å": {"Mg–Mg": 3.97, "In–In": 3.97}, "lowest_mixture_of_other_formulas": [{"formula": "MgAu3", "space_group": "Cmcm", "share_of_atoms": 0.533, "formation_energy_eV_per_atom": -0.408, "structure_is_from": "the Materials Project"}, {"formula": "AuIn2", "space_group": "Fm-3m", "share_of_atoms": 0.3, "formation_energy_eV_per_atom": -0.312, "structure_is_from": "the Materials Project"}, {"formula": "Mg2Au3", "space_group": "I4/mmm", "share_of_atoms": 0.167, "formation_energy_eV_per_atom": -0.533, "structure_is_from": "Alexandria"}], "energy_above_that_mixture_meV_per_atom": 54}, "structure": {"cell": {"a": 9.358, "b": 3.968, "c": 6.705, "beta": 132.49}, "sites": [["Mg", "2a", 0, 0, 0], ["Au", "2a", 0.2268, 0, 0.8553], ["Au", "2a", 0.3805, 0, 0.6021], ["Au", "2a", 0.7751, 0, 0.2013], ["In", "2a", 0.5906, 0, 0.4366]], "relaxed_in": "r²SCAN", "before_relaxation": {"source": "a calculated one from the Alexandria database", "space_group": "Cm", "cell": {"a": 9.483, "b": 4.079, "c": 6.793, "beta": 134.12}, "sites": [["Mg", "2a", 0, 0, 0], ["Au", "2a", 0.2189, 0, 0.8444], ["Au", "2a", 0.3796, 0, 0.6026], ["Au", "2a", 0.7732, 0, 0.1985], ["In", "2a", 0.5846, 0, 0.4269]]}}, "notes_on_the_results": {"notes": ["No lower state came from starting with parallel spins."]}, "run_times": {"relaxation_and_ground_state": ["The learned potential PET-MAD, first guess at the structure, which DFT may not use (5 atoms): 13 s on 4 vCPUs (AMD EPYC).", "r²SCAN single point, 5 runs (5 atoms): from 15 s (96 k-points, spin-polarised) to 55 s (1,080 k-points) on 4 vCPUs (Intel Xeon), summing to 2.5 min.", "r²SCAN relaxation, 2 runs (5 atoms, 6 steps): 11 s (480 k-points) and 14 s (1,080 k-points) on 16 vCPUs (AMD EPYC).", "r²SCAN single point with band energies (5 atoms, 500 k-points, bands at 642 k-points): 9 s on 16 vCPUs (AMD EPYC).", "r²SCAN single point with density of states (5 atoms, 240 k-points, 1,920-point k-mesh for the density of states): 6 s on 16 vCPUs (AMD EPYC).", "r²SCAN+SOC single point with density of states (5 atoms, 240 k-points, 1,920-point k-mesh for the density of states): 26 s on 16 vCPUs (AMD EPYC).", "Together these used 28 vCPU-minutes."]}}